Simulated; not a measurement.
{"formula": "PrNbO4", "space_group": "C2/c", "property": "Seebeck coefficient against doping and temperature", "of": {"carriers": "electrons"}, "method": {"name": "Boltzmann equation at a constant relaxation time, on HSE06's bands without spin–orbit coupling, as our own script fitted them to its levels and r²SCAN's", "program": "Our DFT code and BoltzTraP2 26.3.1", "known_error": "In our only tests with gaps over 1 eV in r²SCAN, on three oxides and TiCoSb, whose gaps reach 2.2 eV, it fell short of all 14 measured coefficients, typically by a third. Those tests were with spin–orbit coupling."}, "notes": ["BoltzTraP2 interpolated the bands from 261 k-points that symmetry leaves distinct, and misses further points near the edges by about 1 meV.", "Each mass is that of one parabolic band with as many electrons and the same conductivity or Seebeck coefficient.", "The values without an axis are for grains of all orientations side by side. In so low a symmetry the axes are the conductivity's principal ones, which are found anew at each doping and temperature.", "While one sign of carrier conducts, the coefficient depends on how the relaxation time changes with energy, and not on its length. The second set of values has scattering in proportion to the density of states, which in doped crystals missed measurements by more, nearly always falling short, and sometimes had the wrong sign.", "Doping only moves the Fermi level in the static crystal's bands, which is crude at 10²¹ per cm³. Phonon drag and polarons are left out, and whether the crystal can be so doped or so heated isn't calculated.", "The remaining notes are on the crystal's structure and ground state.", "Pr is calculated as trivalent, with its 4f electrons held in the core, so their moment and levels are left out. Its PAW file is pslibrary's, regenerated with an added f projector that was set by agreement with VASP.", "Pr's filled 4f level can really lie above the anions' bands, and narrow the gap greatly.", "The gap in r²SCAN is usually too narrow, unless a real 4f level lies inside it."], "caution": "Some of these results are doubtful; see the notes after them.", "values": {"net_doping_per_cm3": [1e+18, 1e+19, 1e+20, 1e+21], "seebeck_coefficient_microvolt_per_K": {"300 K": [-547, -352, -185, -92], "600 K": [-699, -501, -312, -153], "900 K": [-767, -569, -373, -189]}, "seebeck_coefficient_with_scattering_by_density_of_states_microvolt_per_K": {"300 K": [-465, -269, -91, -14], "600 K": [-576, -379, -189, -56], "900 K": [-655, -457, -263, -99]}, "seebeck_coefficient_by_axis_microvolt_per_K": {"best conducting": {"300 K": [-547, -352, -186, -96], "600 K": [-704, -507, -318, -160], "900 K": [-774, -575, -379, -195]}, "second": {"300 K": [-533, -337, -163, -106], "600 K": [-726, -528, -336, -163], "900 K": [-783, -585, -388, -198]}, "third": {"300 K": [-568, -373, -212, -63], "600 K": [-658, -460, -270, -114], "900 K": [-725, -527, -331, -151]}}, "conductivity_over_relaxation_time_1e18_per_ohm_m_s": {"300 K": [0.023, 0.23, 2.2, 17], "600 K": [0.018, 0.18, 1.8, 15], "900 K": [0.015, 0.15, 1.4, 13]}, "conductivity_over_relaxation_time_by_axis_1e18_per_ohm_m_s": {"best conducting": {"300 K": [0.036, 0.36, 3.5, 28], "600 K": [0.029, 0.29, 2.9, 25], "900 K": [0.024, 0.24, 2.4, 22]}, "second": {"300 K": [0.02, 0.2, 1.8, 14], "600 K": [0.013, 0.13, 1.3, 13], "900 K": [0.012, 0.12, 1.1, 11]}, "third": {"300 K": [0.013, 0.13, 1.3, 9.9], "600 K": [0.013, 0.13, 1.2, 7.9], "900 K": [0.0083, 0.082, 0.8, 6.1]}}, "fermi_level_above_the_conduction_band_bottom_eV": {"300 K": [-0.09, -0.03, 0.04, 0.16], "600 K": [-0.27, -0.15, -0.02, 0.13], "900 K": [-0.48, -0.3, -0.12, 0.08]}, "conductivity_mass_in_electron_masses": {"300 K": [1.2, 1.2, 1.3, 1.6], "600 K": [1.5, 1.5, 1.6, 1.9], "900 K": [1.9, 1.9, 2.0, 2.2]}, "seebeck_mass_in_electron_masses": {"300 K": [1.5, 1.5, 1.8, 3.3], "600 K": [2.5, 2.5, 2.6, 3.1], "900 K": [2.8, 2.8, 2.8, 2.9]}, "highest_power_factor_over_relaxation_time_1e10_W_per_m_K2_s": {"300 K": 15, "600 K": 35, "900 K": 46}, "doping_at_that_power_factor_per_cm3": {"300 K": 9e+20, "600 K": 1e+21, "900 K": 1e+21}, "seebeck_coefficient_at_that_power_factor_microvolt_per_K": {"300 K": -97, "600 K": -153, "900 K": -189}, "with_a_coefficient_of_at_least_100_microvolt_per_K": {"highest_power_factor_over_relaxation_time_1e10_W_per_m_K2_s": {"300 K": 15}, "doping_at_that_power_factor_per_cm3": {"300 K": 8e+20}, "seebeck_coefficient_at_that_power_factor_microvolt_per_K": {"300 K": -101}}, "gap_of_these_bands_eV": 5.35}, "structure": {"cell": {"a": 7.382, "b": 11.471, "c": 5.237, "beta": 132.08}, "sites": [["Pr", "4e", 0, 0.1281, 0.25], ["Nb", "4e", 0, 0.6097, 0.25], ["O", "8f", 0.1516, 0.2932, 0.6595], ["O", "8f", 0.2419, 0.4658, 0.1787]], "relaxed_in": "r²SCAN", "starting_structure": "a calculated one from the Materials Project"}, "ground_state": {"method": "r²SCAN", "program": "our DFT code", "energy_above_hull_meV_per_atom": 0, "magnetic_order_without_4f_moments": "none"}, "notes_on_the_results": {"notes": ["The bands are r²SCAN's, corrected by a fit to HSE06's own levels at 62 k-points. Near the edges the fit misses a point that is left out of it by about 3 meV, on average.", "The bands have a gap of 5.35 eV, against a gap of 4.29 eV in r²SCAN. The 4f electrons of Pr are held in the core. That leaves out their moments, which would scatter the carriers, and their levels, which may lie in the gap and trap them.", "Within 0.3 eV of their bottom, the conduction bands have minima at the zone-boundary point k = (0, 1, 0) (one valley) and at a point near k = (0.12, 0, 0.39) (2 valleys, 0.10 eV higher). Here k is in the reciprocal axes of the conventional cell. Valleys with a barrier of under 15 meV between them count as one.", "These bands leave out spin–orbit coupling, which our DFT code can't give with the PAW files that we made to hold 4f in the core. It would change the coefficient wherever it splits or moves a band's edge. In VASP's r²SCAN, the bands have a gap of 4.27 eV with it, and a gap of 4.28 eV without.", "The highest power factor is sought among the dopings of 10¹⁷ to 10²¹ per cm³ that give the coefficient the carriers' own sign, and leave the Fermi level within 0.5 eV of the gap. At 600 and 900 K it is still rising at one of those limits. At 300 K its coefficient is under 100 μV/K in size, so the carriers' own conduction of heat would leave a poor thermoelectric."]}, "run_times": {"this_property": ["Our DFT code, r²SCAN single point with band energies, 3 runs (12 atoms, 60 k-points): from 10 s (bands at 14 k-points) to 18 s (bands at 75 k-points) on 4 vCPUs (Intel Xeon), summing to 40 s.", "Our DFT code, r²SCAN single point with band energies (12 atoms, 60 k-points, bands at 219 k-points): 18 s on 16 vCPUs (Intel Xeon).", "Gaussian-process model of a hybrid's correction to the bands, 3 runs: 2 to 3 s each on 4 vCPUs (AMD EPYC), summing to 8 s.", "Our DFT code, HSE06 single point with band energies, 2 runs (12 atoms, 32 k-points, light settings): 2.9 min (bands at 20 k-points) and 4.4 min (bands at 28 k-points) on 16 vCPUs (Intel Xeon).", "BoltzTraP2, band interpolation and Boltzmann transport (12 atoms, 12 bands, 261 irreducible k-points): 11 s on 4 vCPUs (AMD EPYC).", "BoltzTraP2, band interpolation and search for valleys (12 atoms, 12 bands, 261 irreducible k-points): 4 s on 4 vCPUs (AMD EPYC).", "Together these used 2.1 vCPU-hours."]}}